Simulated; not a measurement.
{"material": "amorphous SiO₂/largely crystalline HfO₂ with an oxide layer of 75% In and 25% La", "family": "dipole layers between amorphous silica and largely crystalline hafnia", "design": {"dopant": "La", "codopant": "In", "share": 75}, "added_cations_1e14_per_cm2": {"In": 5.44, "La": 1.81}, "method": "Learned potentials made this structure. NEP89 quenched the two films, and PET-MAD relaxed them, and then, with every mass set to 25 u, melted the middle of the stack at 5000 K, held it at 3200 K for 4.5 ps, cooled it to 1400 K in 9 ps and then to 100 K, and relaxed it. r²SCAN at 500 eV (PAW, Γ point, dipole correction) then relaxed it for up to 12 steps, towards 0.12 eV/Å. Atoms tagged 0 stayed where the potentials put them, and those tagged 2 moved as one body. The undoped stacks' and crystalline oxides' values were calculated beforehand in the DFT code, with the same PAW files. A threshold shift is the vacuum step of a blank, which is the same stack with a layer of HfO₂, less this stack's.", "check_against_measurements": "This method missed its check: for six elements, differences between mean shifts were 0.32 V off, where 0.25 was allowed and predicting no change gives 0.44. That supports a large change's direction, and not its size. The other quantities are unchecked. No measured shift was compared for In.", "limits": "There is no silicon channel, gate metal or fixed charge, and the layer was put at the interface by hand. The potentials have no explicit long-range electrostatics. PET-MAD's energies favour large dipoles more than r²SCAN's do, so it probably exaggerates differences between layers. The slab's free faces can set its gap. The melt's height is fixed by an assumed volume for each oxide, which the added thickness mostly repeats.", "note": "This is one small glass. Its step scatters from glass to glass by 0.6 to 1.2 V, depending on the layer, so only the mean of many is a prediction. A state's shares are as the DFT code divides it among the atoms, and another division would give other shares.", "zero_of_the_shifts": "The blank only adds HfO₂ to HfO₂, which should shift nothing, yet its vacuum step lies 0.26 ± 0.05 V from that of the stack with no layer, for an unknown cause. So the zero of these shifts is unsure by about that much, and those from the blank were mostly more negative than the measured ones. This layer's mean shift is negative from the blank and positive from the stack with no layer, so the calculation doesn't show which way it moves a threshold.", "threshold_shift_of_all_cells_V": {"mean": -0.252, "standard_error": 0.069, "cells": 127, "mean_from_the_stack_with_no_layer": 0.016}, "r2SCAN": {"vacuum_step_hafnia_less_silica_eV": -1.367, "slab_gap_eV": 2.965, "highest_filled_state_shares": {"O": 0.95, "Si": 0.0, "Hf": 0.05, "La": 0.0, "In": 0.0}, "lowest_empty_state_shares": {"O": 0.53, "Si": 0.02, "Hf": 0.08, "La": 0.0, "In": 0.37}, "threshold_shift_V": 0.82, "largest_force_left_eV_per_angstrom": 0.111, "dopants": {"In": {"effective_coordination_number": 4.76, "oxygen_bond_angstrom": 2.133, "share_of_its_oxygens_on_Si": 0.26, "share_of_its_oxygens_on_Hf": 0.78}, "La": {"effective_coordination_number": 3.83, "oxygen_bond_angstrom": 2.344, "share_of_its_oxygens_on_Si": 0.86, "share_of_its_oxygens_on_Hf": 0.14}}, "Si_O_Si_bridges": 41, "oxygens_on_one_Si": 14, "O_O_bonds": 0}, "structure_from_the_learned_potentials": {"cell_angstrom": [10.5, 10.5, 29.0], "elements": "O O Si Si O O O O O Si O O O Si Si Si O O Si O Si O O Si O Si O Si O O O O O O O Si Si O Si O Si Si Si O O O Si Si O Si O O O O Si O O Si O O O O O O Si O O O O O Si O Hf O O O O Hf Hf Hf O O O O O Hf O Hf O Hf O O O O Hf Hf O O Hf O O O Hf Hf Hf O O O O Hf O O Hf O O Hf Hf O O O O O O O O Hf O Hf O O O O Hf O O O Hf Hf O Hf O O Hf O La In In O O O In O O La In O O In O O O O In O", "tags": "01011100010100111110101100111011011000000010000101000001101110110101001122121222111121212111222212121112122211222112112212211112111212212221121211111111111111111111", "positions_angstrom": [[4.548, 9.423, 6.217], [9.803, 3.418, 9.331], [1.286, 8.733, 8.826], [0.451, 2.334, 9.771], [3.23, 1.379, 15.026], [3.924, 2.306, 10.912], [8.358, 1.677, 8.387], [8.595, 7.397, 7.68], [8.01, 4.345, 7.492], [4.343, 7.214, 9.976], [7.079, 8.586, 5.727], [10.468, 1.22, 10.885], [4.397, 6.359, 8.604], [4.321, 5.8, 7.107], [9.889, 5.677, 12.668], [5.553, 8.525, 11.614], [8.921, 8.445, 10.062], [3.057, 3.964, 15.482], [6.856, 3.855, 14.978], [0.946, 1.65, 8.369], [9.347, 7.185, 9.104], [2.76, 8.645, 8.138], [5.937, 1.291, 9.619], [2.348, 2.726, 14.661], [8.089, 6.135, 5.501], [7.242, 4.876, 6.148], [8.111, 4.243, 16.015], [4.78, 2.466, 9.532], [4.614, 9.058, 12.766], [6.336, 0.711, 5.245], [4.915, 8.763, 10.082], [2.871, 7.132, 10.66], [6.229, 2.314, 7.284], [8.918, 7.011, 12.381], [2.467, 2.872, 13.045], [0.662, 1.818, 6.758], [0.393, 9.435, 6.151], [3.767, 2.085, 8.219], [6.037, 2.273, 5.687], [2.039, 2.406, 6.182], [8.977, 3.139, 7.956], [6.831, 1.205, 8.285], [0.605, 10.3, 11.486], [0.237, 0.528, 5.852], [6.647, 10.227, 7.664], [4.456, 2.57, 5.546], [3.451, 2.866, 6.801], [8.682, 8.467, 11.655], [1.895, 8.942, 5.709], [2.383, 6.187, 11.906], [9.952, 2.892, 6.673], [6.951, 3.549, 5.175], [3.434, 4.455, 7.084], [9.718, 8.455, 5.558], [8.378, 7.651, 6.093], [5.583, 3.858, 9.625], [1.555, 3.208, 10.527], [3.227, 8.516, 6.564], [7.353, 2.831, 13.879], [0.79, 2.663, 14.985], [1.617, 0.088, 12.677], [3.613, 6.975, 6.237], [3.251, 4.833, 11.617], [5.468, 6.806, 11.216], [6.135, 9.835, 6.166], [8.685, 5.898, 9.78], [0.512, 7.299, 9.002], [9.076, 4.354, 12.3], [0.296, 9.447, 7.764], [5.799, 5.492, 6.541], [2.807, 3.283, 11.542], [1.278, 9.522, 10.234], [1.441, 0.114, 22.295], [5.276, 8.868, 21.816], [6.367, 7.06, 20.127], [0.073, 0.118, 23.768], [1.003, 3.744, 20.074], [9.278, 1.864, 23.395], [1.441, 7.114, 22.294], [9.278, 8.862, 23.398], [3.57, 8.962, 18.127], [9.523, 0.409, 15.447], [5.897, 5.183, 17.923], [1.175, 7.089, 19.796], [5.321, 7.117, 23.774], [7.378, 3.652, 18.123], [8.133, 0.114, 23.824], [5.239, 1.723, 19.709], [2.553, 1.864, 22.012], [2.436, 7.216, 18.172], [1.723, 9.077, 15.281], [0.778, 5.918, 11.847], [0.074, 7.117, 23.769], [8.133, 3.615, 23.822], [4.026, 8.863, 23.399], [6.69, 7.114, 22.3], [10.26, 5.591, 14.283], [0.026, 5.37, 21.811], [10.221, 8.941, 19.632], [7.801, 1.864, 22.012], [3.865, 7.057, 19.707], [6.339, 0.057, 20.234], [2.465, 0.118, 18.621], [1.441, 3.614, 22.294], [5.025, 8.886, 19.725], [8.132, 7.113, 23.825], [5.322, 0.116, 23.773], [7.802, 5.365, 22.011], [3.792, 1.635, 17.975], [4.544, 5.05, 16.2], [7.804, 8.864, 22.012], [5.322, 3.616, 23.774], [4.025, 5.364, 23.4], [1.136, 1.724, 18.208], [9.049, 3.222, 19.089], [4.026, 1.863, 23.401], [10.354, 9.389, 16.237], [9.759, 7.869, 15.176], [0.027, 8.868, 21.812], [5.275, 5.369, 21.817], [6.498, 3.697, 20.05], [0.073, 3.616, 23.767], [2.881, 3.615, 23.822], [6.227, 8.745, 18.113], [1.21, 0.052, 20.215], [10.252, 1.784, 19.721], [8.815, 5.607, 18.091], [6.69, 0.113, 22.301], [3.875, 0.136, 20.039], [3.976, 3.463, 19.917], [3.233, 5.195, 18.036], [2.881, 0.114, 23.823], [4.878, 5.28, 19.72], [0.026, 1.869, 21.81], [2.554, 8.864, 22.008], [9.213, 0.155, 19.6], [9.277, 5.364, 23.396], [6.69, 3.615, 22.3], [5.275, 1.87, 21.816], [9.213, 6.145, 16.088], [9.047, 7.32, 20.058], [2.88, 7.114, 23.822], [7.687, 7.358, 18.534], [2.553, 5.364, 22.01], [9.555, 1.943, 13.812], [10.158, 5.438, 19.732], [5.017, 1.28, 16.306], [9.75, 9.6, 12.172], [5.748, 3.185, 16.032], [5.949, 5.184, 14.673], [3.172, 9.963, 13.98], [9.157, 8.586, 17.818], [6.464, 1.879, 18.069], [7.14, 4.891, 10.975], [2.41, 3.357, 18.528], [7.12, 8.871, 11.913], [7.416, 7.061, 16.392], [5.631, 8.224, 16.184], [2.703, 6.82, 13.35], [0.851, 6.462, 16.858], [3.96, 6.962, 16.228], [1.08, 9.176, 18.01], [1.412, 7.015, 14.877], [5.009, 9.966, 15.386]]}, "structure_after_r2SCAN": {"cell_angstrom": [10.5, 10.5, 29.0], "elements": "O O Si Si O O O O O Si O O O Si Si Si O O Si O Si O O Si O Si O Si O O O O O O O Si Si O Si O Si Si Si O O O Si Si O Si O O O O Si O O Si O O O O O O Si O O O O O Si O Hf O O O O Hf Hf Hf O O O O O Hf O Hf O Hf O O O O Hf Hf O O Hf O O O Hf Hf Hf O O O O Hf O O Hf O O Hf Hf O O O O O O O O Hf O Hf O O O O Hf O O O Hf Hf O Hf O O Hf O La In In O O O In O O La In O O In O O O O In O", "tags": "01011100010100111110101100111011011000000010000101000001101110110101001122121222111121212111222212121112122211222112112212211112111212212221121211111111111111111111", "positions_angstrom": [[4.548, 9.423, 6.217], [9.781, 3.438, 9.322], [1.286, 8.733, 8.826], [0.454, 2.384, 9.73], [3.283, 1.678, 14.644], [3.9, 2.294, 10.927], [8.358, 1.677, 8.387], [8.595, 7.397, 7.68], [8.01, 4.345, 7.492], [4.449, 7.268, 9.932], [7.079, 8.586, 5.727], [10.478, 1.311, 10.879], [4.397, 6.359, 8.604], [4.321, 5.8, 7.107], [10.052, 5.734, 12.432], [5.691, 8.465, 11.61], [8.918, 8.476, 10.007], [2.929, 4.176, 15.364], [6.707, 4.38, 14.416], [0.946, 1.65, 8.369], [9.355, 7.188, 9.091], [2.76, 8.645, 8.138], [5.936, 1.284, 9.623], [2.275, 2.947, 14.477], [8.089, 6.135, 5.501], [7.242, 4.876, 6.148], [8.076, 4.568, 15.356], [4.765, 2.444, 9.532], [4.752, 8.864, 12.838], [6.336, 0.711, 5.245], [5.051, 8.804, 10.097], [2.993, 7.271, 10.64], [6.229, 2.314, 7.284], [8.997, 7.0, 12.265], [2.187, 3.207, 12.874], [0.662, 1.818, 6.758], [0.393, 9.435, 6.151], [3.767, 2.085, 8.219], [6.037, 2.273, 5.687], [2.039, 2.406, 6.182], [8.977, 3.139, 7.956], [6.831, 1.205, 8.285], [0.655, 10.384, 11.421], [0.237, 0.528, 5.852], [6.647, 10.227, 7.664], [4.456, 2.57, 5.546], [3.451, 2.866, 6.801], [8.776, 8.486, 11.607], [1.895, 8.942, 5.709], [2.518, 6.207, 11.772], [9.952, 2.892, 6.673], [6.951, 3.549, 5.175], [3.434, 4.455, 7.084], [9.718, 8.455, 5.558], [8.378, 7.651, 6.093], [5.556, 3.834, 9.583], [1.605, 3.303, 10.328], [3.227, 8.516, 6.564], [7.051, 3.534, 13.123], [0.77, 2.753, 14.938], [1.769, 0.261, 12.481], [3.613, 6.975, 6.237], [3.365, 4.876, 11.368], [5.59, 6.795, 11.132], [6.135, 9.835, 6.166], [8.74, 5.896, 9.77], [0.512, 7.299, 9.002], [9.374, 4.341, 12.071], [0.296, 9.447, 7.764], [5.799, 5.492, 6.541], [2.794, 3.369, 11.398], [1.305, 9.581, 10.184], [1.368, 0.497, 21.73], [5.203, 9.251, 21.25], [6.314, 7.438, 19.573], [-0.001, 0.501, 23.202], [0.914, 4.136, 19.467], [9.205, 2.246, 22.83], [1.367, 7.497, 21.728], [9.205, 9.245, 22.832], [3.524, 9.379, 17.627], [9.33, 0.637, 14.948], [5.834, 5.618, 17.374], [1.147, 7.52, 19.363], [5.248, 7.5, 23.208], [7.291, 4.014, 17.57], [8.06, 0.496, 23.258], [5.137, 2.106, 19.166], [2.48, 2.247, 21.446], [2.416, 7.649, 17.725], [1.763, 9.325, 14.931], [0.91, 6.07, 11.625], [0.0, 7.5, 23.203], [8.059, 3.997, 23.257], [3.952, 9.245, 22.833], [6.616, 7.497, 21.734], [10.42, 5.674, 14.043], [-0.048, 5.753, 21.245], [10.139, 9.315, 19.094], [7.728, 2.247, 21.446], [3.82, 7.48, 19.227], [6.275, 0.438, 19.65], [2.406, 0.508, 18.107], [1.367, 3.997, 21.729], [5.004, 9.285, 19.143], [8.059, 7.496, 23.259], [5.248, 0.499, 23.207], [7.728, 5.748, 21.445], [3.729, 2.015, 17.467], [4.427, 5.472, 15.768], [7.73, 9.246, 21.446], [5.248, 3.999, 23.209], [3.952, 5.746, 22.835], [1.084, 2.08, 17.677], [8.943, 3.43, 18.393], [3.953, 2.246, 22.835], [10.296, 9.688, 15.732], [9.865, 8.096, 14.685], [-0.047, 9.251, 21.246], [5.202, 5.752, 21.251], [6.439, 4.087, 19.47], [-0.001, 3.998, 23.201], [2.807, 3.998, 23.257], [6.148, 9.02, 17.484], [1.13, 0.428, 19.67], [10.187, 2.132, 19.152], [8.713, 5.872, 17.586], [6.617, 0.496, 21.735], [3.804, 0.531, 19.527], [3.894, 3.855, 19.348], [3.195, 5.644, 17.603], [2.808, 0.496, 23.257], [4.797, 5.678, 19.185], [-0.048, 2.252, 21.244], [2.481, 9.247, 21.442], [9.136, 0.505, 19.045], [9.204, 5.747, 22.831], [6.616, 3.997, 21.734], [5.201, 2.252, 21.251], [9.244, 6.417, 15.624], [8.981, 7.672, 19.479], [2.807, 7.497, 23.256], [7.604, 7.68, 17.957], [2.48, 5.747, 21.444], [9.517, 2.463, 13.629], [10.187, 5.882, 19.147], [5.06, 1.666, 15.869], [9.88, 9.583, 12.104], [5.708, 3.623, 15.498], [5.816, 5.74, 14.265], [3.3, 10.187, 13.741], [9.102, 8.906, 17.255], [6.374, 2.232, 17.509], [7.162, 4.799, 10.908], [2.337, 3.756, 17.887], [7.227, 8.88, 11.951], [7.455, 7.372, 15.806], [5.705, 8.498, 15.452], [2.86, 6.603, 13.292], [0.789, 6.729, 16.554], [3.895, 7.386, 15.803], [1.018, 9.536, 17.507], [1.486, 7.271, 14.594], [5.122, 10.366, 14.95]]}, "run_times": ["melt and quench of 2 cells with the learned potential PET-MAD, 64 runs (164 atoms): 2,007 to 5,425 s each on 4 vCPUs (AMD EPYC, Intel Xeon).", "r²SCAN relaxation, 127 runs (164 atoms): 134 to 1,088 s each on 16 vCPUs (AMD EPYC, Intel Xeon).", "HSE06 single point, 4 runs (164 atoms): 428 to 749 s each on 16 vCPUs (AMD EPYC)."]}